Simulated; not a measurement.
{"formula": "Ta6NbPd", "space_group": "Cmmm", "property": "plasma frequency and Fermi velocity", "method": {"name": "r²SCAN", "program": "The DFT code and BoltzTraP2 26.3.1", "known_error": "In our tests on 28 metals, its plasma frequencies missed the measured ones by 13% in the median and were mostly too high, most of all in the magnets Fe and FeSn, at 1.7 and 2.6 times the measured."}, "notes": ["BoltzTraP2 interpolated the bands from 4421 irreducible k-points. The sums over the Fermi surface are at 300 K, without spin–orbit coupling. The plasma frequency is Drude's, unscreened. All electrons are taken to have one mean free path λ, which isn't calculated. Correlations that make electrons heavier are left out."], "structure": {"cell": {"a": 6.536, "b": 9.338, "c": 4.584}, "sites": [["Ta", "4e", 0.25, 0.25, 0], ["Ta", "4h", 0.2419, 0, 0.5], ["Ta", "4j", 0, 0.2506, 0.5], ["Nb", "2a", 0, 0, 0], ["Pd", "2b", 0.5, 0, 0]], "relaxed_in": "r²SCAN", "starting_structure": "a calculated one from the Alexandria database"}, "values": {"plasma_frequency_eV": 4.55, "rms_fermi_velocity_1e5_m_per_s": 4.06, "resistivity_times_mean_free_path_1e-16_ohm_m2": 10.9, "lowest_plasma_frequency_eV": 3.71, "highest_plasma_frequency_eV": 5.33, "resistivity_times_mean_free_path_along_best_axis_1e-16_ohm_m2": 8.7, "resistivity_times_mean_free_path_along_worst_axis_1e-16_ohm_m2": 14.2}, "ground_state": {"method": "r²SCAN", "program": "dft", "energy_above_hull_meV_per_atom": 55, "magnetic_order": "none"}, "notes_on_the_results": {"notes": ["The plasma frequency is 5.33 eV along a, 4.46 along c and 3.71 along b, with a root mean square of 4.55. On their own k-mesh, these sums have 0.84 states per eV and atom at the Fermi level.", "The resistivity times λ is 8.70 × 10⁻¹⁶ Ω m² along a, 11.2 along c and 14.2 along b, with a harmonic mean of 10.9."]}, "run_times": {"this_property": ["r²SCAN single point with band energies (8 atoms, 336 k-points, bands at 96 k-points): 17 s on 4 vCPUs (AMD EPYC).", "r²SCAN single point with band energies, 11 runs (8 atoms, 336 k-points): from 13 s (bands at 244 k-points) to 27 s (bands at 1,474 k-points) on 16 vCPUs (AMD EPYC), summing to 3.2 min.", "BoltzTraP2, band interpolation and Boltzmann transport, 4 runs (8 atoms, 8 bands): from 9 s (96 irreducible k-points) to 23 s (1,658 irreducible k-points) on 4 vCPUs (AMD EPYC), summing to 53 s.", "BoltzTraP2, band interpolation and Boltzmann transport (8 atoms, 8 bands, 4,421 irreducible k-points): 66 s on 32 vCPUs (AMD EPYC).", "Together these used 91 vCPU-minutes."]}}